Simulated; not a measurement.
{"formula": "Sr3OsN3", "space_group": "P6_3/m", "property": "magnetic ground state among collinear orders", "method": {"name": "r²SCAN", "program": "dft", "known_error": "On insulators without a U in our tests, it told rightly whether a magnet has a net moment or is an antiferromagnet in 124 of 135, missed measured ordered moments by 0.4 μB on average, and gave an order to 9 of 22 that really have none. Its competing phases and elements may have used any of our builds. Put on one zero, their energies agreed within 0.13 meV per atom in nine of ten, but about one magnetic run in fifty ended in another state."}, "notes": ["The moments are spins alone, and a site's is that within a sphere whose radius is about 0.4 of its atom's shortest bond.", "The values with spin–orbit coupling rest on a further run, with no atom moved and the spins started along c. All the others leave it out.", "The magnetic orders were compared without spin–orbit coupling, which is strong on Os, and can change which is lowest."], "caution": "Some of these results are doubtful; see the notes after them.", "structure": {"cell": {"a": 7.769, "c": 5.315}, "sites": [["Sr", "6h", 0.3569, 0.0966, 0.25], ["Os", "2c", "1/3", "2/3", 0.25], ["N", "6h", 0.1072, 0.6897, 0.25]], "relaxed_in": "r²SCAN", "starting_structure": "a calculated one from the Materials Project"}, "values": {"magnetic_order": "antiferromagnetic", "kind_of_order_is_decided_in_this_method": true, "net_moment_μB_per_formula_unit": 0.0, "site_moments_μB": {"Os": [0.55, -0.55], "N": [0.17, -0.17]}, "with_spin_orbit": {"sizes_of_spin_moments_μB": {"Os": 0.54, "N": 0.17}}, "without_it_on_the_same_k_points": {"sizes_of_spin_moments_μB": {"Os": 0.55, "N": 0.17}}, "list_of_orders": [{"order": "the ground state's order (spins opposed in all of the Os–Os pairs at 5.22 Å)", "energy_meV_per_magnetic_atom": -36}, {"order": "spins opposed in half of the Os–Os pairs at 5.22 Å", "energy_meV_per_magnetic_atom": -29}, {"order": "spins opposed in 1/3 of the Os–Os pairs at 5.22 Å", "energy_meV_per_magnetic_atom": -15.7}, {"order": "spins opposed in 2/3 of the Os–Os pairs at 5.22 Å", "energy_meV_per_magnetic_atom": -13.9}, {"order": "parallel spins", "energy_meV_per_magnetic_atom": 0}]}, "ground_state": {"method": "r²SCAN", "program": "dft", "energy_above_hull_meV_per_atom": 0}, "notes_on_the_results": {"notes": ["By their coarse meshes of k-points, the list's energies can be several meV off.", "Spins are opposed in all of the Os–Os pairs at 5.21 Å and in none at 5.32 Å. The spins form alternating (001) layers, 2.7 Å apart.", "This is the lowest state found from six collinear starts. The list's distances and energies, per Os, are from rougher runs with fewer k-points, on the structure relaxed from parallel spins. With the two compared states relaxed and with the full k-points, this state lies 36 meV per Os below parallel spins. The list leaves out the state without moments, which lies at +278.", "Calculated moments can open a gap as narrow as this crystal's in one that is really a metal, as r²SCAN's do in TaSe₂, though a real gap may also be wider."]}}